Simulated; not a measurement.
{"formula": "Ba2Cu2RuO6", "space_group": "C2/m", "property": "magnetic moments under pressure", "method": {"name": "r²SCAN, from cells of slightly less and more volume with the shape and atoms relaxed, at 0 K", "program": "dft", "known_error": "In our tests of r²SCAN on three strongly magnetic metals, the net moment's fall with pressure was within 12% of the measured one in two of them, but three times too small in YFe₂, and in 29 crystals whose d ln m/d ln V was 1 or more, another meta-GGA found no magnetic order in half, and typically differed by a factor of two in the rest."}, "notes": ["The remaining notes are on the crystal's structure and ground state.", "r²SCAN binds monovalent Cu in oxides too weakly against divalent Cu and the metal, by about 0.1 eV for each Cu atom in our test against measurement. So it makes Cu₂O unstable against CuO and Cu, though the real one is stable.", "Without a U, r²SCAN can turn an insulating oxide or halide with moments into a metal.", "r²SCAN can give a metal moments that are too large, or that the real one lacks, and can choose the wrong order."], "caution": "Some of these results are doubtful; see the notes after them.", "structure": {"cell": {"a": 10.31, "b": 5.784, "c": 6.425, "beta": 125.67}, "sites": [["Ba", "4i", 0.2295, 0, 0.6715], ["Cu", "4i", 0.4093, 0, 0.2473], ["Ru", "2a", 0, 0, 0], ["O", "4i", 0.2323, 0, 0.2501], ["O", "8j", 0.0001, 0.2309, 0.7746]], "relaxed_in": "r²SCAN", "starting_structure": "a calculated one from the Alexandria database"}, "values": {"log_moment_slope_with_log_volume": 0.62, "hydrostatic_bulk_modulus_GPa": 104}, "ground_state": {"method": "r²SCAN", "program": "dft", "energy_above_hull_meV_per_atom": 87, "magnetic_order": "antiferromagnetic", "kind_of_order_is_decided_in_this_method": false}, "notes_on_the_results": {"notes": ["With 2% less and more volume (steps of 0.02 in ln V), and the shape and atoms relaxed, in the same magnetic order, the pressure changes by +2.14 and −2.01 GPa, which is a bulk modulus of 104 GPa. Each 1% of volume changes a by 0.24%, b by 0.21% and c by 0.11%, and the angles too.", "The integral of the spin density's size, which is 0.31 μB per atom, changes by −1.28% when squeezed and by +1.20% when stretched, so d ln m/d ln V is 0.62.", "Its elastic constants didn't settle whether the structure is mechanically stable, and these results are for it with its symmetry kept.", "The remaining notes are on the crystal's structure and ground state.", "The crystal's relaxation began in space group R-3m with 11 atoms in the primitive cell, and didn't keep that symmetry.", "The magnetic order is undecided, since the states that were compared may fill their orbitals differently.", "The ground state leaves out spin–orbit coupling, which is strong on Ru, and can change or remove the moments, and with them the order and any gap."]}, "run_times": {"this_property": ["r²SCAN relaxation in a fixed cell, 9 runs (22 atoms, 288 k-points, spin-polarised): from 40 s (2 steps) to 75 s (5 steps) on 16 vCPUs (AMD EPYC), summing to 9.2 min."]}}